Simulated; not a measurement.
{"formula": "La2Cu4AuSn3", "space_group": "P-4m2", "property": "orbital make-up of the electronic states", "method": {"name": "r²SCAN, with Löwdin's projections of the states", "program": "our DFT code", "known_error": "In our tests on 61 crystals, our DFT code and VASP agreed within 0.05 eV on a centre and 1 point on a share nine times in ten, but another choice of orbitals often changes a share by 10 to 60% of itself, and typically moves a centre by 0.1 eV, or by 0.3 for an early metal's d and 0.7 for a metal's p."}, "notes": ["Our DFT code projects the states on free atoms' orbitals, made orthogonal by Löwdin's method, and our own script averages over energy, so counts and shares are approximate.", "A shell's centre is the mean energy of the middle 80% of its filled states, over all its element's atoms, and its marks are the means around their 10% and 90% points. Its count includes its share of the bonds, so a formally empty shell has one too.", "Energies are from the Fermi level, and states are counted down to −12 eV, or −17 for La 5d, Sn 5s and Sn 5p. A shell may have gaps between its marks, so its centre is a mean and needn't be a level. Weight in a distant band can pull a mark far out, and the centre too.", "Densities of states are of both spins, and are converged to about 5%, except beside narrow peaks and in dips. Those at the Fermi level are averaged over about 0.1 eV, so beside a steep edge they take in its tail.", "The rest of the states lies in shells that aren't named, such as most elements' outer s, or in no orbital, as between the atoms. Most metals' empty p shells aren't projected on, so their neighbours' counts and shares take in part of that weight.", "The d shell of La is wide enough to take in part of the neighbours' states, so its weight in the filled states and at the Fermi level can be too high.", "The f shell of La is empty in the free atom, so its count is mixed in from other states, and its weight in the filled states and at the Fermi level depends much on the projection.", "These states are calculated without spin–orbit coupling, which would split Au 5d and Sn 5p."], "structure": {"cell": {"a": 4.492, "c": 10.364}, "sites": [["La", "2g", 0, 0.5, 0.2442], ["Cu", "1a", 0, 0, 0], ["Cu", "1b", 0.5, 0.5, 0], ["Cu", "2g", 0, 0.5, 0.6261], ["Au", "1c", 0.5, 0.5, 0.5], ["Sn", "1d", 0, 0, 0.5], ["Sn", "2g", 0, 0.5, 0.8707]], "relaxed_in": "r²SCAN", "starting_structure": "a calculated one from the Alexandria database"}, "values": {"filled_shells": {"La 5d": {"electrons_per_atom": 2.2, "centre_eV": -2.35, "lower_mark_eV": -6.8, "upper_mark_eV": -0.3}, "La 4f": {"electrons_per_atom": 0.2, "centre_eV": -1.73, "lower_mark_eV": -4.8, "upper_mark_eV": -0.2}, "Cu 3d": {"electrons_per_atom": 9.7, "centre_eV": -3.19, "lower_mark_eV": -4.1, "upper_mark_eV": -2.3}, "Au 5d": {"electrons_per_atom": 9.7, "centre_eV": -4.81, "lower_mark_eV": -5.6, "upper_mark_eV": -2.7}, "Sn 5s": {"electrons_per_atom": 1.4, "centre_eV": -7.72, "lower_mark_eV": -9.1, "upper_mark_eV": -2.9}, "Sn 5p": {"electrons_per_atom": 3.2, "centre_eV": -2.7, "lower_mark_eV": -5.3, "upper_mark_eV": -0.6}}, "states_at_the_fermi_level_per_eV_per_atom": 0.44, "mean_states_per_eV_per_atom_in_ranges_from_the_fermi_level": {"−1.5 to 0 eV": 0.51, "−0.3 to 0 eV": 0.36, "0 to 0.3 eV": 0.47, "0 to 1.5 eV": 0.36}, "shares_at_the_fermi_level_percent": {"La 5d": 38, "Sn 5p": 26, "Cu 3d": 9, "La 4f": 4, "Au 5d": 2, "Sn 5s": 2, "the rest": 19}, "states_at_the_fermi_level_per_eV_per_atom_of_its_element": {"La 5d": 0.84, "La 4f": 0.094, "Cu 3d": 0.1, "Au 5d": 0.078, "Sn 5s": 0.024, "Sn 5p": 0.39}}, "ground_state": {"method": "r²SCAN", "program": "our DFT code", "energy_above_hull_meV_per_atom": 39, "magnetic_order": "none"}, "notes_on_the_results": {"notes": ["Within 1.5 eV of the Fermi level the density of states, per eV and atom and averaged over about 0.1 eV, is highest (0.65) at −0.95 eV. Within 1.5 eV of the Fermi level it is lowest (0.26) at +1.05 eV."]}, "run_times": {"this_property": ["Our DFT code, r²SCAN single point with density of states (10 atoms, 256 k-points, 1,575-point k-mesh for the density of states): 39 s on 16 vCPUs (AMD EPYC)."]}}